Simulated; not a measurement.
{"formula": "Cu4ScS4", "space_group": "I-42m", "property": "optical response and colour of a metal", "method": {"name": "r²SCAN", "program": "dft", "known_error": "In our tests on 21 metals, its reflectance near 633 nm missed the measured one by 4 percentage points in the median, but by 19 to 28 in copper, TiN and AuAl₂, and in an earlier test by 38 in VN."}, "notes": ["The spectrum is that of independent particles, without local fields or spin–orbit coupling. The free electrons' damping isn't calculated, but taken as 0.1 eV. The transitions between bands are smeared by 0.1 eV, and their lifetimes, which would smooth peaks and dips, are left out.", "A reflectance is a flat surface's at normal incidence, and the colour is that of its mirror reflection in daylight. They and ε are means over polarisations. The film is free-standing and has that mean ε, and the sunlight is AM1.5G. The sphere is far smaller than the wavelength, and a value for a range is a mean over photon energy.", "r²SCAN puts the filled d bands of Cu too high, so any transitions from them begin too low, in a true metal by some tenths of an eV.", "The lowest plasmon is taken as the first energy at which ε₁ rises through zero with an ε₂ under 2, or under 5 if that zero is sharp. The strongest peak of energy loss can lie far higher. Over 8 eV ε₁ often grazes zero, so the plasmon can be many eV wide, and another zero could have counted. Its energy hasn't been tested against measurement."], "values": {"unscreened_plasma_energy_of_free_electrons_eV": 2.28, "polarisation_of_plasmon_and_onset": "none, as they are those of the mean ε", "lowest_plasmon_eV": 18.38, "interband_onset_eV": null, "reflectance_percent": {"450 nm": 29, "550 nm": 21, "633 nm": 19, "650 nm": 19}, "permittivity_at_633_nm": {"ε1": 6.5, "ε2": 0.73}, "interband_ε2": {"0.5 eV": 5.6, "0.75 eV": 3.1, "1 eV": 2.2, "1.25 eV": 1.5, "1.5 eV": 0.76, "2 eV": 0.78, "3 eV": 5.3, "5 eV": 3.8}, "colour_CIELAB": {"L*": 53, "a*": 2, "b*": -12, "C*": 13}, "sunlight_absorbed_by_an_opaque_piece_percent": 75, "daylight_through_a_10_nm_film_percent": 82, "width_of_hyperbolic_range_eV": 0.0, "absorption_of_a_small_sphere_in_water_um2_per_um3": {"400 to 700 nm": 2.4, "700 to 1350 nm": 6.5}, "mean_interband_ε2_from_800_to_2500_nm": 2.3}, "structure": {"cell": {"a": 5.469, "c": 10.747}, "sites": [["Cu", "4c", 0, 0.5, 0], ["Cu", "4e", 0, 0, 0.2566], ["Sc", "2a", 0, 0, 0], ["S", "8i", 0.2457, 0.2457, 0.372]], "relaxed_in": "r²SCAN", "starting_structure": "a calculated one from the Alexandria database"}, "ground_state": {"method": "r²SCAN", "program": "dft", "energy_above_hull_meV_per_atom": 118, "magnetic_order": "none"}, "notes_on_the_results": {"notes": ["The mean ε₁ first rises through zero at 1.00 eV, but with an ε₂ of 2.7 that is too damped to count as a plasmon. With such a loss a zero counts only if its width is under a fifth of its energy, and this one's width is 0.45 eV. The lowest zero that is sharp, or has little loss, is the plasmon at 18.38 eV.", "Up to 8 eV, the mean ε₂ of the transitions between bands has local peaks of 0.92 at 2.1 eV, 11 at 3.7 eV, 5.4 at 5.3 eV and 7.4 at 7.1 eV. It is already over 1 at 0.3 eV, the lowest energy that is looked at, so no onset is given. But it falls under 1 higher up. Counting only energies below 5 eV, it stays there longest from 1.41 eV, and that stretch ends at 2.63 eV. A clear window, in which it stays under 1 just above the plasmon, is looked for only where the plasmon lies under 5 eV.", "Between 0.5 and 5 eV, a small sphere of it in water absorbs with its most prominent peak at 0.84 eV, where its cross-section for each volume is 26 μm² per μm³ and ε is −2.3 + 2.8i for the polarisation that absorbs most. By 5 eV that cross-section has risen further, to 33. The sphere's plasmon needs ε₁ near −3.5 and a small ε₂."]}, "run_times": {"this_property": ["r²SCAN single point with independent-particle optics (9 atoms, 392 k-points, 196-point k-mesh for the optics, 109 bands, k·p interpolation between the k-points): 73 s on 4 vCPUs (Intel Xeon)."]}}